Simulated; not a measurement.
{"formula": "ScFeRh2", "space_group": "Fm-3m", "property": "relaxed structure and formation energy", "method": {"name": "r²SCAN", "program": "dft", "known_error": "On magnetic metals in our tests, it missed measured formation enthalpies by 0.08 eV per atom and volumes by 2% on average. Its competing phases and elements may have used any of our builds. Put on one zero, their energies agreed within 0.13 meV per atom in nine of ten, but about one magnetic run in fifty ended in another state."}, "notes": ["A learned potential took the relaxation's first steps, and DFT finished it. No distortion of lower symmetry was looked for, except any that an order of spins or orbitals brings, so the crystal may be unstable against one.", "The hull is built from a list of measured and predicted phases of these elements, in the same method. Most of those were relaxed by a learned potential and then loosely by DFT, which in a few left the potential's cell as it was.", "In our tests the cohesive energies of 22 transition metals missed by 0.4 eV per atom on average, and a compound carries its elements' errors in proportion.", "The states at the Fermi level are averaged over about 0.1 eV.", "The formation energy is relative to hcp Sc (ferromagnetic in r²SCAN, unlike the real metal; the moments lower that metal by about 40 meV per Sc atom), ferromagnetic bcc Fe and fcc Rh.", "Our list of phases has no other structure of this formula, so none was compared.", "r²SCAN puts the magnetic metals Cr, Fe and Co too low in energy beside many of their compounds, so one that has been made can seem unstable, most of all where that element is among its competing phases. In our tests, the formation energies of CoSb, Co₂P, Zr₂Co, HfCo₂, FeGe, FeSi and Cr₃Si lay about 0.1 to 0.2 eV per atom above measured ones, but those of Pt's alloys with Cr or Fe (CrPt₃, FePt, FePt₃ and Fe₃Pt) lay about as far below.", "r²SCAN can give a metal moments that are too large, or that the real one lacks, and can choose the wrong order."], "structure": {"cell": {"a": 6.194}, "sites": [["Sc", "4a", 0, 0, 0], ["Fe", "4b", 0.5, 0.5, 0.5], ["Rh", "8c", 0.25, 0.25, 0.25]], "relaxed_in": "r²SCAN", "before_relaxation": {"source": "a calculated one from the Alexandria database", "space_group": "Fm-3m", "cell": {"a": 6.23}, "sites": [["Sc", "4a", 0, 0, 0], ["Fe", "4b", 0.5, 0.5, 0.5], ["Rh", "8c", 0.25, 0.25, 0.25]]}}, "values": {"formation_energy_eV_per_atom": -0.614, "energy_above_hull_meV_per_atom": 41, "cohesive_energy_eV_per_atom": 5.51, "band_gap_eV": 0.0, "states_at_fermi_level_per_eV_per_atom": 0.45, "unenhanced_sommerfeld_coefficient_mJ_per_K2_per_mol_of_atoms": 1.05, "density_g_per_cm3": 8.57, "volume_Å3_per_atom": 14.85, "magnetic_order": "ferromagnetic", "kind_of_order_is_decided_in_this_method": true, "net_moment_μB_per_formula_unit": 4.58, "dimensions_of_bonding": 3, "is_polar": false, "nearest_neighbours_Å": {"Fe–Rh": 2.68, "Sc–Rh": 2.68}, "neighbours": {"Sc": "8 Rh at 2.68 Å and 6 Fe at 3.10 Å", "Fe": "8 Rh at 2.68 Å and 6 Sc at 3.10 Å", "Rh": "4 Sc at 2.68 Å, 4 Fe at 2.68 Å and 6 Rh at 3.10 Å"}, "lowest_mixture_of_other_formulas": [{"formula": "FeRh", "space_group": "Pm-3m", "share_of_atoms": 0.5, "formation_energy_eV_per_atom": -0.235, "structure_is_from": "the Materials Project"}, {"formula": "ScRh", "space_group": "Pm-3m", "share_of_atoms": 0.5, "formation_energy_eV_per_atom": -1.075, "structure_is_from": "the Materials Project"}], "energy_above_that_mixture_meV_per_atom": 41}, "notes_on_the_results": {"notes": ["The relaxed crystal is itself among the listed phases, one built by analogy with a form of ScMnRh₂."]}, "run_times": {"relaxation_and_ground_state": ["The learned potential PET-OMat, first guess at the structure, which DFT may not use (4 atoms): 7 s on 4 vCPUs (AMD EPYC).", "r²SCAN single point, 8 runs: from 5 s (4 atoms, 6×6×6 k-mesh, spin-polarised) to 21 s (8 atoms, 720 k-points, spin-polarised) on 4 vCPUs (AMD EPYC), summing to 83 s.", "r²SCAN single point, 3 runs (16 atoms, spin-polarised): from 9 s (256 k-points, light settings) to 22 s (432 k-points) on 16 vCPUs (AMD EPYC), summing to 41 s.", "r²SCAN relaxation (4 atoms, 9×9×9 k-mesh, spin-polarised, 4 steps): 11 s on 4 vCPUs (AMD EPYC).", "r²SCAN relaxation, 3 runs (spin-polarised): from 11 s (4 atoms, 15×15×15 k-mesh, 4 steps) to 17 s (8 atoms, 720 k-points, 5 steps) on 16 vCPUs (AMD EPYC), summing to 44 s.", "r²SCAN single point with band energies (4 atoms, 15×15×15 k-mesh, bands at 132 k-points, spin-polarised): 19 s on 4 vCPUs (AMD EPYC).", "Together these used 31 vCPU-minutes."]}}